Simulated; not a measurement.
{"material": "amorphous As₁₅Ge₁₃Se₇₂", "nominal_atomic_percent": {"As": 15.0, "Ge": 13.0, "Se": 72.0}, "how_its_cells_were_made": "A learned potential (a NEP) cooled 6 melts of about 100 atoms (starting temperature 1200 K) at 0.7 K/ps, under 0.3 GPa, and another, PET-MAD, annealed them. VASP, in r²SCAN+rVV10 without spin, then relaxed each glass's atoms and volume at 0 K. The melts were cooled under a load, which was chosen to bring six trial glasses near their measured densities. So fast a quench leaves more disorder than a real glass has, and the composition may really crystallise or unmix.", "cell": "Number 6 of 6. One cell's values scatter about the glass's.", "atoms_in_the_cell": {"As": 16, "Ge": 13, "Se": 74}, "structure": {"method": "A learned potential's quench, last relaxed in r²SCAN+rVV10 by our DFT code.", "cubic_cell_side_angstrom": 14.478, "positions_angstrom": {"As": [[11.86, 6.81, 7.88], [8.69, 13.01, 0.8], [5.91, 8.99, 13.83], [1.15, 10.61, 6.06], [1.77, 10.12, 11.66], [1.13, 6.72, 12.79], [2.34, 1.02, 10.59], [1.54, 3.12, 0.0], [7.87, 12.76, 4.32], [4.55, 4.88, 12.24], [7.06, 9.57, 10.72], [13.72, 10.63, 14.29], [0.62, 2.46, 4.07], [13.83, 13.39, 10.97], [1.6, 5.89, 1.92], [0.18, 8.55, 8.78]], "Ge": [[8.55, 12.98, 7.99], [1.15, 5.55, 6.46], [8.3, 1.48, 14.29], [12.96, 11.11, 3.94], [10.99, 5.59, 11.98], [5.27, 2.82, 9.87], [7.08, 10.57, 6.69], [2.21, 14.31, 2.08], [13.14, 3.66, 6.57], [2.52, 13.15, 13.12], [9.77, 7.04, 0.56], [10.69, 13.07, 10.56], [8.04, 4.29, 2.02]], "Se": [[8.38, 13.58, 10.28], [10.69, 6.59, 5.78], [13.04, 5.34, 10.78], [2.7, 7.9, 11.36], [3.55, 13.42, 11.03], [10.98, 3.72, 13.44], [7.31, 14.01, 13.45], [3.65, 0.64, 3.79], [11.0, 7.68, 13.11], [2.42, 7.4, 0.21], [14.01, 9.37, 12.22], [4.85, 5.17, 9.86], [2.58, 10.86, 13.82], [10.32, 3.8, 2.51], [4.43, 7.51, 3.09], [9.19, 10.69, 7.77], [10.08, 14.43, 6.89], [11.77, 12.79, 8.53], [10.04, 0.58, 1.14], [11.42, 11.42, 13.86], [5.05, 9.72, 9.44], [3.16, 4.06, 1.49], [11.94, 0.23, 11.73], [13.06, 1.76, 5.14], [8.03, 10.1, 14.27], [6.72, 2.47, 1.31], [13.04, 8.71, 1.26], [0.47, 0.27, 9.27], [4.31, 6.65, 5.3], [10.79, 10.93, 11.67], [10.16, 12.71, 3.39], [6.71, 7.55, 12.07], [0.35, 1.34, 1.89], [1.25, 10.69, 8.47], [1.19, 12.2, 2.49], [5.64, 10.82, 12.25], [10.69, 10.56, 4.23], [0.6, 3.8, 7.95], [14.12, 9.1, 3.31], [12.31, 3.23, 9.98], [5.65, 8.8, 7.36], [7.28, 10.36, 4.34], [13.88, 12.23, 5.82], [10.06, 7.57, 9.37], [6.75, 4.99, 3.88], [13.27, 12.63, 2.13], [1.91, 7.62, 7.29], [2.99, 9.37, 3.03], [6.65, 1.77, 5.68], [14.33, 4.72, 0.67], [12.7, 9.04, 7.48], [7.47, 2.46, 9.1], [3.92, 11.45, 3.69], [9.04, 9.04, 1.6], [0.37, 14.14, 13.11], [7.87, 5.72, 0.13], [3.7, 1.52, 8.65], [9.2, 2.59, 12.38], [3.28, 11.77, 5.95], [3.02, 4.71, 5.23], [11.2, 3.62, 7.96], [5.12, 2.52, 12.23], [9.26, 5.57, 10.33], [2.11, 4.52, 12.17], [3.71, 14.42, 0.27], [6.78, 13.27, 2.24], [7.59, 7.19, 4.36], [11.15, 6.02, 2.23], [8.46, 7.1, 6.51], [1.85, 0.78, 5.27], [13.57, 5.61, 5.21], [6.28, 12.76, 7.25], [8.78, 1.08, 5.02], [7.13, 3.61, 7.07]]}}, "density": {"method": "The volume that VASP's r²SCAN+rVV10 gave after the learned potential's quench.", "known_error": "It was about 4% under the measured density in 32 chalcogenide glasses and films.", "g_per_cm3": 4.37}, "thermal_conductivity": {"method": "Calculated by the harmonic theory of Allen and Feldman, in r²SCAN+rVV10 without spin, by our plane-wave PAW DFT code. That relaxed the cell's atoms again at its volume, to 0.003 eV/Å, and found its force constants by perturbation theory, at 300 eV and Γ. They were interpolated to 4×4×4 wavevectors, with the long-ranged forces of the Born charges. A mode's diffusivity sums its couplings to the others by the heat flux, and we gave that sum's delta function a Gaussian's standard deviation of 0.37 meV, which is four spacings of the lower half of the modes. The modes have Bose–Einstein statistics, and the structure is frozen at every temperature. Anharmonicity, the long free paths of sound waves, any electrons' heat and a film's interfaces are left out.", "known_error": "It usually reads low, and it failed its check on changes. For about 35 chalcogenide glasses and films at room temperature, it gave a median of about 0.75 of the measured value, and 0.6 to 1.15 for eight in ten. Most bulk selenides read about 0.7, as did Ge₂Sb₂Te₅, the best-measured film, while one laboratory's films and two Te-rich glasses mostly read high. It followed the changes among bulk Ge–Ga–Se glasses, but among like tellurides it did worse than assuming none. Other temperatures are unchecked, and many such glasses soften or crystallise below 600 K.", "at_300_k_w_per_m_k": 0.14, "along_x_y_and_z_at_300_k_w_per_m_k": [0.119, 0.138, 0.162], "by_temperature_w_per_m_k": {"100 K": 0.127, "150 K": 0.134, "200 K": 0.137, "250 K": 0.139, "300 K": 0.14, "400 K": 0.141, "500 K": 0.141, "600 K": 0.141}}, "dielectric_response": {"method": "Perturbation theory in r²SCAN+rVV10 by our DFT code, on one shifted k-point, with the ions' part from the harmonic modes at Γ. One soft mode can dominate that part in a cell.", "known_error": "These weren't checked against measurements, and defect levels in a quenched cell's gap can inflate them. In 99 chalcogenide cells the electronic constant was a median 6% above that of a method in VASP, and the static one 9%.", "electronic_dielectric_constant": 7.45, "static_dielectric_constant": 13.6, "mean_born_charges_e": {"As": 1.88, "Ge": 2.42, "Se": -0.83}}, "run_times": ["r²SCAN+rVV10 relaxation, perturbation theory with a field and Allen–Feldman sums in our DFT code (103 atoms): 1,219 s on 16 vCPUs (AMD EPYC)."]}